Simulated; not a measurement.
{"formula": "PuSI", "space_group": "Pmmn", "property": "relaxed structure and formation energy", "method": {"name": "r²SCAN+rVV10", "program": "dft", "known_error": "On compounds of Pa to Cm in our tests, with or without rVV10, it missed over 50 measured formation enthalpies by 0.07 to 0.08 eV per atom and 147 volumes by 2.2% on average."}, "notes": ["A learned potential took the relaxation's first steps, and DFT finished it. No distortion of lower symmetry was looked for, except any that an order of spins or orbitals brings, so the crystal may be unstable against one.", "The values with spin–orbit coupling rest on a further run, with no atom moved and the spins started along c. All the others leave it out. With Pa to Cm we haven't tested the coupling's effect on the formation energy against measurement, and it can differ much between functionals and between programs.", "The hull is built from a list of measured and predicted phases of these elements, in the same method. Most of those were relaxed by a learned potential and then loosely by DFT, which in a few left the potential's cell as it was.", "In our tests the cohesive energies of Th to Cm missed by up to 1 eV per atom.", "The density takes Pu's mass number as 244.", "Our list of phases has no other structure of this formula, so none was compared.", "A partly filled 5f shell has several states in r²SCAN, and a calculation can end in one that is up to 0.1 eV per atom above the lowest, with another gap and another ranking of the magnetic orders.", "The moments on plutonium are the spins alone, without the orbital moment, which opposes the spin and is usually as large or larger. The real moments on plutonium, and their order, may be quite different, or they may vanish. With five 5f electrons plutonium's real moment is about 1 μB at most, and with six it is zero, so a larger spin here doesn't mean a larger real moment.", "Plutonium has no stable isotope, so this crystal is radioactive.", "Its two gaps alone don't show whether spin–orbit coupling has inverted the bands.", "r²SCAN+rVV10 can choose the wrong magnetic order, or give one to a crystal that really has none."], "caution": "Some of these results are doubtful; see the notes after them.", "values": {"formation_energy_eV_per_atom": -1.784, "energy_above_hull_meV_per_atom": 42, "cohesive_energy_eV_per_atom": 4.53, "band_gap_eV": 0.13, "gap_is_direct": false, "least_direct_gap_eV": 0.17, "density_g_per_cm3": 6.22, "volume_Å3_per_atom": 35.84, "magnetic_order": "ferromagnetic", "kind_of_order_is_decided_in_this_method": false, "net_moment_μB_per_formula_unit": 5.0, "formation_energy_with_spin_orbit_eV_per_atom": -1.749, "band_gap_with_spin_orbit_eV": 0.18, "dimensions_of_bonding": 2, "is_polar": false, "nearest_neighbours_Å": {"Pu–S": 2.76, "Pu–I": 3.11}, "neighbours": {"Pu": "4 S (2 at 2.76 and 2 at 2.80 Å) and 2 I at 3.11 Å [PuS₄I₂ octahedron, angles 83 to 103°]", "S": "4 Pu (2 at 2.76 and 2 at 2.80 Å)", "I": "2 Pu at 3.11 Å (90° apart)"}, "lowest_mixture_of_other_formulas": [{"formula": "Pu2S3", "space_group": "Pnma", "share_of_atoms": 0.556, "formation_energy_eV_per_atom": -2.157, "structure_is_by_analogy": true}, {"formula": "PuI3", "space_group": "Cmcm", "share_of_atoms": 0.444, "formation_energy_eV_per_atom": -1.414, "structure_is_from": "the Materials Project"}], "energy_above_that_mixture_meV_per_atom": 42}, "structure": {"origin_choice": 2, "cell": {"a": 4.401, "b": 5.417, "c": 9.02}, "sites": [["Pu", "2a", 0.25, 0.25, 0.1259], ["S", "2b", 0.25, 0.75, 0.0664], ["I", "2b", 0.25, 0.75, 0.6307]], "relaxed_in": "r²SCAN+rVV10", "before_relaxation": {"source": "a calculated one, made by putting other elements into a structure from the Materials Project or the Crystallography Open Database and relaxing it with the learned potential PET-OMat", "space_group": "Pmmn", "origin_choice": 2, "cell": {"a": 4.281, "b": 5.327, "c": 10.365}, "sites": [["Pu", "2a", 0.25, 0.25, 0.1114], ["S", "2b", 0.25, 0.75, 0.0552], ["I", "2b", 0.25, 0.75, 0.6717]]}}, "notes_on_the_results": {"notes": ["Through its 4 S and 2 I, Pu shares edges with 6 Pu, and corners with 2 Pu (Pu–S–Pu 158°).", "The strongest bonds, judged by their lengths, form layers, and the shortest contact between those is I–I at 4.21 Å.", "The formation energy is relative to distorted δ-Pu (not its usual form, antiferromagnetic in r²SCAN+rVV10, unlike the real metal), orthorhombic S₈ and solid I₂.", "The magnetic order is undecided, since the lowest states are too close to rank with confidence.", "The band gap is indirect, from Γ to a point near k = (0.33, 0, 0). Both edges of the gap belong to the majority spin. The least direct gap within one spin lies at Γ. r²SCAN puts the filled 5f levels of plutonium too high and the empty ones too low, so the real gap may be much wider than r²SCAN's. Here k is in the reciprocal axes of the conventional cell."]}, "run_times": {"relaxation_and_ground_state": ["r²SCAN+rVV10 single point, 13 runs (spin-polarised): from 38 s (6 atoms, 60 k-points, light settings) to 3.4 min (12 atoms, 32 k-points, light settings) on 4 vCPUs (Intel Xeon), summing to 16 min.", "r²SCAN+rVV10 single point, 5 runs (spin-polarised, light settings): from 17 s (12 atoms, 36 k-points) to 5.1 min (24 atoms, 16 k-points) on 16 vCPUs, summing to 7.8 min.", "r²SCAN+rVV10 relaxation, 7 runs (spin-polarised): from 24 s (6 atoms, 80 k-points, 2 steps) to 22 min (24 atoms, 24 k-points, 7 steps) on 16 vCPUs, summing to 37 min.", "r²SCAN+rVV10 single point with band energies (6 atoms, 192 k-points, bands at 130 k-points, spin-polarised): 47 s on 16 vCPUs (Intel Xeon).", "r²SCAN+rVV10 single point with band energies, 2 runs (6 atoms, spin-polarised): 77 s (60 k-points, bands at 19 k-points) and 2.6 min (192 k-points, bands at 11 k-points) on 4 vCPUs (Intel Xeon).", "r²SCAN+rVV10+SOC single point with band energies, 2 runs (6 atoms, 60 k-points): 56 s (bands at 19 k-points) and 3.4 min (with a search for the band edges over many further k-points) on 16 vCPUs.", "Together these used 15 vCPU-hours."]}}